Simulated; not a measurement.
{"formula": "Zr7Ir3", "space_group": "P6_3mc", "property": "relaxed structure and formation energy", "method": {"name": "r²SCAN", "program": "dft", "known_error": "On alloys and other crystals with few anions or none in our tests, it missed measured formation enthalpies by 0.05 eV per atom and volumes by 1.5% on average. Its competing phases and elements may have used any of our builds. Put on one zero, their energies agreed within 0.13 meV per atom in nine of ten, but about one magnetic run in fifty ended in another state."}, "notes": ["A learned potential took the relaxation's first steps, and DFT finished it. No distortion of lower symmetry was looked for, except any that an order of spins or orbitals brings, so the crystal may be unstable against one.", "The values with spin–orbit coupling rest on a further run, with no atom moved. All the others leave it out.", "The hull is built from a list of measured and predicted phases of these elements, in the same method. Most of those were relaxed by a learned potential and then loosely by DFT, which in a few left the potential's cell as it was.", "In our tests the cohesive energies of 22 transition metals missed by 0.4 eV per atom on average, and a compound carries its elements' errors in proportion.", "The states at the Fermi level are averaged over about 0.1 eV.", "A label such as Zr1 counts that element's sites, in the structure's order.", "The formation energy is relative to ω-Zr (lower in r²SCAN than its usual form) and fcc Ir.", "Our list of phases has no other structure of this formula, so none was compared."], "values": {"formation_energy_eV_per_atom": -0.66, "energy_above_hull_meV_per_atom": 28, "cohesive_energy_eV_per_atom": 6.78, "band_gap_eV": 0.0, "states_at_fermi_level_per_eV_per_atom": 0.85, "unenhanced_sommerfeld_coefficient_mJ_per_K2_per_mol_of_atoms": 1.99, "density_g_per_cm3": 9.52, "volume_Å3_per_atom": 21.19, "magnetic_order": "none", "formation_energy_with_spin_orbit_eV_per_atom": -0.662, "band_gap_with_spin_orbit_eV": 0.0, "states_at_fermi_level_with_spin_orbit_per_eV_per_atom": 0.83, "dimensions_of_bonding": 3, "is_polar": true, "nearest_neighbours_Å": {"Zr–Ir": 2.65}, "neighbours": {"Zr1": "3 Ir at 2.73 Å and 12 Zr at 3.25 to 3.60 Å", "Zr2": "4 Ir (2 at 2.70, 1 at 2.74 and 1 at 3.29 Å) and 11 Zr at 3.29 to 3.66 Å", "Zr3": "4 Ir (2 at 2.65 and 2 at 3.22 Å, the nearest two 98° apart) and 11 Zr at 3.10 to 3.60 Å", "Ir": "9 Zr (6 at 2.65 to 2.74 and 3 at 3.22 to 3.29 Å)"}, "shortest_distances_of_other_pairs_Å": {"Ir–Ir": 3.99}, "lowest_mixture_of_other_formulas": [{"formula": "Zr2Ir", "space_group": "Pnma", "share_of_atoms": 0.9, "formation_energy_eV_per_atom": -0.765, "structure_is_from": "Alexandria"}, {"formula": "Zr", "share_of_atoms": 0.1}], "energy_above_that_mixture_meV_per_atom": 28}, "structure": {"cell": {"a": 9.231, "c": 5.743}, "sites": [["Zr", "2b", "1/3", "2/3", 0], ["Zr", "6c", 0.1322, 0.8678, 0.195], ["Zr", "6c", 0.4633, 0.5367, 0.4885], ["Ir", "6c", 0.1891, 0.8109, 0.745]], "relaxed_in": "r²SCAN", "before_relaxation": {"source": "a calculated one from the Alexandria database", "space_group": "P6_3mc", "cell": {"a": 9.263, "c": 5.739}, "sites": [["Zr", "2b", "1/3", "2/3", 0], ["Zr", "6c", 0.1315, 0.8685, 0.1889], ["Zr", "6c", 0.4628, 0.5372, 0.4755], ["Ir", "6c", 0.1895, 0.8105, 0.7384]]}}, "notes_on_the_results": {"notes": ["No lower state came from starting with parallel or opposed spins."]}, "run_times": {"relaxation_and_ground_state": ["The learned potential PET-MAD, first guess at the structure, which DFT may not use (20 atoms): 21 s on 4 vCPUs (AMD EPYC).", "r²SCAN single point, 10 runs (20 atoms): from 35 s (96 k-points, spin-polarised, light settings) to 2.0 min (36 k-points, spin-polarised) on 4 vCPUs, summing to 12 min.", "r²SCAN single point, 9 runs (20 atoms): from 25 s to 46 s (both of those: 96 k-points, spin-polarised, light settings) on 16 vCPUs, summing to 5.2 min.", "r²SCAN relaxation (20 atoms, 112 k-points, 7 steps): 37 s on 16 vCPUs (AMD EPYC).", "r²SCAN single point with band energies (20 atoms, 175 k-points, bands at 76 k-points): 45 s on 16 vCPUs (AMD EPYC).", "r²SCAN single point with density of states (20 atoms, 80 k-points, 640-point k-mesh for the density of states): 67 s on 4 vCPUs (AMD EPYC).", "r²SCAN+SOC single point with density of states (20 atoms, 80 k-points, 640-point k-mesh for the density of states): 1.8 min on 16 vCPUs (AMD EPYC).", "Together these used 3.1 vCPU-hours."]}}